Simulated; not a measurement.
{"formula": "Ag2Au4Sb", "space_group": "I4/mmm", "property": "optical response and colour of a metal", "method": {"name": "r²SCAN", "program": "dft", "known_error": "In our tests on 21 metals, its reflectance near 633 nm missed the measured one by 4 percentage points in the median, but by 19 to 28 in copper, TiN and AuAl₂, and in an earlier test by 38 in VN."}, "notes": ["The spectrum is that of independent particles, without local fields or spin–orbit coupling. The free electrons' damping isn't calculated, but taken as 0.1 eV. The transitions between bands are smeared by 0.1 eV, and their lifetimes, which would smooth peaks and dips, are left out.", "A reflectance is a flat surface's at normal incidence, and the colour is that of its mirror reflection in daylight. They and ε are means over polarisations. The film is free-standing and has that mean ε, and the sunlight is AM1.5G. The sphere is far smaller than the wavelength, and a value for a range is a mean over photon energy. The dip is the lowest clear local minimum from 390 to 750 nm, and its place is only rough.", "r²SCAN puts the filled d bands of Ag and Au too high, so any transitions from them begin too low, in a true metal by some tenths of an eV.", "The lowest plasmon is taken as the first energy at which ε₁ rises through zero with an ε₂ under 2, or under 5 if that zero is sharp."], "values": {"unscreened_plasma_energy_of_free_electrons_eV": 6.18, "least_unscreened_plasma_energy_over_polarisations_eV": 6.06, "polarisation_of_plasmon_and_onset": "none, as they are those of the mean ε", "lowest_plasmon_eV": null, "interband_onset_eV": null, "reflectance_percent": {"450 nm": 64, "550 nm": 70, "633 nm": 67, "650 nm": 68}, "permittivity_at_633_nm": {"ε1": -13, "ε2": 20}, "dip_in_reflectance": {"wavelength_nm": 620, "reflectance_percent": 66}, "interband_ε2": {"0.5 eV": 80, "0.75 eV": 66, "1 eV": 44, "1.25 eV": 30, "1.5 eV": 22, "2 eV": 20, "3 eV": 8.4, "5 eV": 5.3}, "plasmonic_quality_−ε1/ε2_at_633_nm": 0.62, "colour_CIELAB": {"L*": 86, "a*": -4, "b*": 4, "C*": 5}, "sunlight_absorbed_by_an_opaque_piece_percent": 27, "daylight_through_a_10_nm_film_percent": 22, "width_of_hyperbolic_range_eV": 0.0, "absorption_of_a_small_sphere_in_water_um2_per_um3": {"400 to 700 nm": 18, "700 to 1350 nm": 3.4}, "mean_interband_ε2_from_800_to_2500_nm": 46}, "structure": {"cell": {"a": 6.975, "c": 5.553}, "sites": [["Ag", "4d", 0, 0.5, 0.25], ["Au", "8h", 0.2947, 0.2947, 0], ["Sb", "2a", 0, 0, 0]], "relaxed_in": "r²SCAN", "starting_structure": "a calculated one from the Alexandria database"}, "ground_state": {"method": "r²SCAN", "program": "dft", "energy_above_hull_meV_per_atom": 125, "magnetic_order": "none"}, "notes_on_the_results": {"notes": ["The free electrons' plasma energy is 6.18 eV (6.2 across c and 6.1 along c). The mean ε₁ first rises through zero at 8.94 eV, but with an ε₂ of 2.2 that is too damped to count as a plasmon. With such a loss a zero counts only if its width is under a fifth of its energy, and this one's width is 5.64 eV. The mean ε has no plasmon up to 22 eV.", "The mean ε₂ of the transitions between bands is already over 1 at 0.3 eV, the lowest energy that is looked at, so no onset is given.", "At 633 nm, by axis, ε is −16 + 24i across c and −6.5 + 12i along c. Depending on the polarisation, it reflects 71% across c and 59% along c, a contrast of 12 points.", "The absorption of a small sphere of it in water has no strong, clear peak between 0.5 and 5 eV, but rises to 99 μm² per μm³ by 5 eV. The sphere's plasmon needs ε₁ near −3.5 and a small ε₂.", "From 7.72 eV to 8 eV, the highest that is looked at, ε₁ is negative for one polarisation and positive for another. But to count as hyperbolic it has to be larger in size than ε₂ in both, and no such range is 0.05 eV wide. Within that stretch it comes nearest at 7.99 eV, where ε is −0.34 + 2.6i across c and 0.18 + 2.5i along c."]}, "run_times": {"this_property": ["r²SCAN single point with independent-particle optics (7 atoms, 8×8×8 k-mesh, 106 bands, k·p interpolation between the k-points): 74 s on 4 vCPUs (Intel Xeon)."]}}